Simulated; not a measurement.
{"formula": "Na2In2B2P4O16(OH)2", "space_group": "P2_1/c", "property": "Bader charges", "method": {"name": "r²SCAN, with Bader's analysis of the density", "program": "our DFT code", "known_error": "In our tests on over 100 crystals, our DFT code's and VASP's mean charges of an element differed by 0.01 e in the median, and by about 0.3 e at most, in perchlorates, where our DFT code's match a calculation with all the electrons."}, "notes": ["Sites are numbered by element in the order of the structure's list, and are given only where an element's atoms differ by 0.05 e or more.", "A Bader charge is not an oxidation state: in a salt it's usually smaller, and in an alloy it also counts how the atoms share the space.", "Our own script averages the atoms' charges, and gives any maximum of the density on a bond between two like atoms of a non-metal or metalloid to those atoms.", "The remaining notes are on the crystal's structure and ground state.", "The gap in r²SCAN is typically 20 to 30% too narrow, by our tests."], "caution": "The crystal's structure or ground state is in some doubt; see the notes after the results.", "values": {"mean_charges_e": {"Na": 0.91, "In": 2.13, "H": 0.62, "B": 2.45, "P": 3.89, "O": -1.54}, "charges_of_unlike_sites_e": {"O1": -1.54, "O2": -1.54, "O3": -1.62, "O4": -1.62, "O5": -1.53, "O6": -1.62, "O7": -1.38, "O8": -1.53, "O9": -1.53}, "mean_basin_volumes_Å3": {"Na": 9.1, "In": 11.4, "H": 2.4, "B": 1.1, "P": 2.7, "O": 15.3}}, "structure": {"cell": {"a": 5.184, "b": 16.823, "c": 8.98, "beta": 121.24}, "sites": [["Na", "4e", 0.0221, 0.1618, 0.1641], ["In", "4e", 0.4771, 0.6598, 0.7992], ["H", "4e", 0.2711, 0.0289, 0.5206], ["B", "4e", 0.3518, 0.5242, 0.2432], ["P", "4e", 0.2328, 0.6689, 0.078], ["P", "4e", 0.2609, 0.0873, 0.9326], ["O", "4e", 0.0164, 0.6357, 0.6197], ["O", "4e", 0.0588, 0.1993, 0.5795], ["O", "4e", 0.1487, 0.5861, 0.1248], ["O", "4e", 0.1777, 0.0132, 0.8115], ["O", "4e", 0.3432, 0.7199, 0.2405], ["O", "4e", 0.362, 0.0572, 0.1199], ["O", "4e", 0.4231, 0.0318, 0.6432], ["O", "4e", 0.487, 0.6588, 0.0398], ["O", "4e", 0.4852, 0.6329, 0.5665]], "relaxed_in": "r²SCAN", "starting_structure": "a measured one from the Crystallography Open Database"}, "ground_state": {"method": "r²SCAN", "program": "our DFT code", "energy_above_hull_meV_per_atom": 0, "magnetic_order": "none"}, "notes_on_the_results": {"notes": ["The remaining notes are on the crystal's structure and ground state.", "Learned potentials relaxed some other structures of this formula and put them higher, and DFT didn't calculate them, so one may still be lower."]}, "run_times": {"this_property": ["Our DFT code, r²SCAN single point with Bader charges (60 atoms, 72 k-points): 54 s on 16 vCPUs (AMD EPYC)."]}}